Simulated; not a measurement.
{"series": "A film of wurtzite AlN (0001), at the polar bulk's lattice, between W(110) electrodes", "what_changes": "the film's thickness", "about": "These values are gathered from the members' own records, and the series may have further members that aren't given here. A pair of members is compared in the methods that have both. The methods disagree on it if two put it in opposite orders, each by more than any stated margin, and it's otherwise too close to tell if one is within that margin. Signs are counted likewise. A percentage is null where the mean size is within the margin. Agreement between methods doesn't show that they're right.", "quantities": [{"quantity": "the electron barrier at the top electrode, with the polarisation pointing towards it, with HSE06's band edges, in eV", "methods_and_checks": ["Each is a shorted, periodic stack at 0 K, relaxed in r²SCAN+rVV10 in VASP from one domain, with interfaces that the learned potential PET-MAD proposed. The other methods are single points on that structure. The electrodes are strained onto the film, by amounts and in cells that can differ between members. An alloy is one ordered arrangement. A stack with an electrode of pure Fe, Co or Ni has collinear spin, and any other has no spin, even if it's magnetic. A barrier is the distance from the Fermi level to the film's band edge, extrapolated to its outermost cations along the straight line of the electrostatic potential at its middle's atoms, whose slope is the field. In a polar (001) fluorite that line is fitted with a tail from each face, which falls to 31% a plane, so its field is the one that the middle would have without the faces' distortions. The values with HSE06's edges are r²SCAN+rVV10's, moved by HSE06's shift of the edge in the film's bulk, so for one bulk their changes are r²SCAN+rVV10's own. These ideal interfaces miss our marks against measured ones, which are rough, oxidised and full of defects. Our 52 barriers with HSE06's edges are a mean of 0.6 eV (28%) off, counting three that we couldn't calculate as wholly wrong, and their changes between electrodes 0.47 eV (94%), with 71% of signs right. In GaN the Fermi level always came out too near the valence band, by up to 1.2 eV. In our own tests, HSE06 in the whole stack differed from its edges alone by a mean of 0.15 eV, and by up to 0.7 (25%). An electrode twice as thick moved two stacks' barriers by up to 0.07 eV (3%), and Quantum ESPRESSO matched VASP's PBEsol barriers to a mean of 0.01 eV (under 1%). Faces of nearly the same energy can have very different barriers, and the search can miss a lower one. Between HfO₂, Hf₀.₅Zr₀.₅O₂ and ZrO₂ on one electrode, beyond the usual shift between those films, 30% of the barriers differed by over 0.25 eV (14% of their mean), and the worst by 2.5 eV, which can reverse the change on switching. So such a difference may come from the face that was found, and not from the film or electrode."], "members": [{"member": "6 cation planes", "note": "It has doubts on the k-mesh.", "HSE06's edges on r²SCAN+rVV10's line-up": 3.06}, {"member": "8 cation planes", "note": "It has doubts on the k-mesh.", "HSE06's edges on r²SCAN+rVV10's line-up": 3.05}, {"member": "10 cation planes", "note": "It has doubts on the k-mesh.", "HSE06's edges on r²SCAN+rVV10's line-up": 3.07}, {"member": "12 cation planes", "note": "It has doubts on the k-mesh.", "HSE06's edges on r²SCAN+rVV10's line-up": 3.06}]}, {"quantity": "the electron barrier at the top electrode, with the polarisation pointing towards it, in eV", "methods_and_checks": ["Each is a shorted, periodic stack at 0 K, relaxed in r²SCAN+rVV10 in VASP from one domain, with interfaces that the learned potential PET-MAD proposed. The other methods are single points on that structure. The electrodes are strained onto the film, by amounts and in cells that can differ between members. An alloy is one ordered arrangement. A stack with an electrode of pure Fe, Co or Ni has collinear spin, and any other has no spin, even if it's magnetic. A barrier is the distance from the Fermi level to the film's band edge, extrapolated to its outermost cations along the straight line of the electrostatic potential at its middle's atoms, whose slope is the field. In a polar (001) fluorite that line is fitted with a tail from each face, which falls to 31% a plane, so its field is the one that the middle would have without the faces' distortions. These ideal interfaces miss our marks against measured ones, which are rough, oxidised and full of defects. Our 52 barriers with HSE06's edges are a mean of 0.6 eV (28%) off, counting three that we couldn't calculate as wholly wrong, and their changes between electrodes 0.47 eV (94%), with 71% of signs right. In GaN the Fermi level always came out too near the valence band, by up to 1.2 eV. In our own tests, HSE06 in the whole stack differed from its edges alone by a mean of 0.15 eV, and by up to 0.7 (25%). An electrode twice as thick moved two stacks' barriers by up to 0.07 eV (3%), and Quantum ESPRESSO matched VASP's PBEsol barriers to a mean of 0.01 eV (under 1%). Faces of nearly the same energy can have very different barriers, and the search can miss a lower one. Between HfO₂, Hf₀.₅Zr₀.₅O₂ and ZrO₂ on one electrode, beyond the usual shift between those films, 30% of the barriers differed by over 0.25 eV (14% of their mean), and the worst by 2.5 eV, which can reverse the change on switching. So such a difference may come from the face that was found, and not from the film or electrode."], "members": [{"member": "6 cation planes", "note": "It has doubts on the k-mesh.", "r²SCAN+rVV10": 2.97, "PBEsol": 2.49, "LDA": 2.57, "RPBE": 2.58, "TASK": 3.75}, {"member": "8 cation planes", "note": "It has doubts on the k-mesh.", "r²SCAN+rVV10": 2.96, "PBEsol": 2.49, "LDA": 2.56, "RPBE": 2.58, "TASK": 3.75}, {"member": "10 cation planes", "note": "It has doubts on the k-mesh.", "r²SCAN+rVV10": 2.98, "PBEsol": 2.5, "LDA": 2.58, "RPBE": 2.59, "TASK": 3.77}, {"member": "12 cation planes", "note": "It has doubts on the k-mesh.", "r²SCAN+rVV10": 2.97, "PBEsol": 2.48, "LDA": 2.57, "RPBE": 2.58, "TASK": 3.75}], "agreement": {"margin": 0.05, "all methods": {"on_each_member's_sign": {"agree": 4, "disagree": 0}, "on_each_pair's_order": {"agree": 0, "disagree": 0, "too_close_to_tell": 6}}, "PBEsol against r²SCAN+rVV10": {"on_each_member's_sign": {"agree": 4, "disagree": 0}, "on_each_pair's_order": {"agree": 0, "disagree": 0, "too_close_to_tell": 6}, "mean_difference": -0.48, "mean_absolute_difference_as_percent_of_the_mean_size": 16.2, "mean_absolute_difference_in_changes_between_members_as_percent_of_their_mean_size": null}, "LDA against r²SCAN+rVV10": {"on_each_member's_sign": {"agree": 4, "disagree": 0}, "on_each_pair's_order": {"agree": 0, "disagree": 0, "too_close_to_tell": 6}, "mean_difference": -0.4, "mean_absolute_difference_as_percent_of_the_mean_size": 13.5, "mean_absolute_difference_in_changes_between_members_as_percent_of_their_mean_size": null}, "RPBE against r²SCAN+rVV10": {"on_each_member's_sign": {"agree": 4, "disagree": 0}, "on_each_pair's_order": {"agree": 0, "disagree": 0, "too_close_to_tell": 6}, "mean_difference": -0.388, "mean_absolute_difference_as_percent_of_the_mean_size": 13.0, "mean_absolute_difference_in_changes_between_members_as_percent_of_their_mean_size": null}, "TASK against r²SCAN+rVV10": {"on_each_member's_sign": {"agree": 4, "disagree": 0}, "on_each_pair's_order": {"agree": 0, "disagree": 0, "too_close_to_tell": 6}, "mean_difference": 0.785, "mean_absolute_difference_as_percent_of_the_mean_size": 26.4, "mean_absolute_difference_in_changes_between_members_as_percent_of_their_mean_size": null}}}, {"quantity": "the electron barrier at the top electrode, with the polarisation pointing away from it, with HSE06's band edges, in eV", "methods_and_checks": ["Each is a shorted, periodic stack at 0 K, relaxed in r²SCAN+rVV10 in VASP from one domain, with interfaces that the learned potential PET-MAD proposed. The other methods are single points on that structure. The electrodes are strained onto the film, by amounts and in cells that can differ between members. An alloy is one ordered arrangement. A stack with an electrode of pure Fe, Co or Ni has collinear spin, and any other has no spin, even if it's magnetic. A barrier is the distance from the Fermi level to the film's band edge, extrapolated to its outermost cations along the straight line of the electrostatic potential at its middle's atoms, whose slope is the field. In a polar (001) fluorite that line is fitted with a tail from each face, which falls to 31% a plane, so its field is the one that the middle would have without the faces' distortions. The values with HSE06's edges are r²SCAN+rVV10's, moved by HSE06's shift of the edge in the film's bulk, so for one bulk their changes are r²SCAN+rVV10's own. These ideal interfaces miss our marks against measured ones, which are rough, oxidised and full of defects. Our 52 barriers with HSE06's edges are a mean of 0.6 eV (28%) off, counting three that we couldn't calculate as wholly wrong, and their changes between electrodes 0.47 eV (94%), with 71% of signs right. In GaN the Fermi level always came out too near the valence band, by up to 1.2 eV. In our own tests, HSE06 in the whole stack differed from its edges alone by a mean of 0.15 eV, and by up to 0.7 (25%). An electrode twice as thick moved two stacks' barriers by up to 0.07 eV (3%), and Quantum ESPRESSO matched VASP's PBEsol barriers to a mean of 0.01 eV (under 1%). Faces of nearly the same energy can have very different barriers, and the search can miss a lower one. Between HfO₂, Hf₀.₅Zr₀.₅O₂ and ZrO₂ on one electrode, beyond the usual shift between those films, 30% of the barriers differed by over 0.25 eV (14% of their mean), and the worst by 2.5 eV, which can reverse the change on switching. So such a difference may come from the face that was found, and not from the film or electrode."], "members": [{"member": "6 cation planes", "note": "It has doubts on the k-mesh.", "HSE06's edges on r²SCAN+rVV10's line-up": 2.18}, {"member": "8 cation planes", "note": "It has doubts on the k-mesh.", "HSE06's edges on r²SCAN+rVV10's line-up": 2.2}, {"member": "10 cation planes", "note": "It has doubts on the k-mesh.", "HSE06's edges on r²SCAN+rVV10's line-up": 2.19}, {"member": "12 cation planes", "note": "It has doubts on the k-mesh.", "HSE06's edges on r²SCAN+rVV10's line-up": 2.18}]}, {"quantity": "the electron barrier at the top electrode, with the polarisation pointing away from it, in eV", "methods_and_checks": ["Each is a shorted, periodic stack at 0 K, relaxed in r²SCAN+rVV10 in VASP from one domain, with interfaces that the learned potential PET-MAD proposed. The other methods are single points on that structure. The electrodes are strained onto the film, by amounts and in cells that can differ between members. An alloy is one ordered arrangement. A stack with an electrode of pure Fe, Co or Ni has collinear spin, and any other has no spin, even if it's magnetic. A barrier is the distance from the Fermi level to the film's band edge, extrapolated to its outermost cations along the straight line of the electrostatic potential at its middle's atoms, whose slope is the field. In a polar (001) fluorite that line is fitted with a tail from each face, which falls to 31% a plane, so its field is the one that the middle would have without the faces' distortions. These ideal interfaces miss our marks against measured ones, which are rough, oxidised and full of defects. Our 52 barriers with HSE06's edges are a mean of 0.6 eV (28%) off, counting three that we couldn't calculate as wholly wrong, and their changes between electrodes 0.47 eV (94%), with 71% of signs right. In GaN the Fermi level always came out too near the valence band, by up to 1.2 eV. In our own tests, HSE06 in the whole stack differed from its edges alone by a mean of 0.15 eV, and by up to 0.7 (25%). An electrode twice as thick moved two stacks' barriers by up to 0.07 eV (3%), and Quantum ESPRESSO matched VASP's PBEsol barriers to a mean of 0.01 eV (under 1%). Faces of nearly the same energy can have very different barriers, and the search can miss a lower one. Between HfO₂, Hf₀.₅Zr₀.₅O₂ and ZrO₂ on one electrode, beyond the usual shift between those films, 30% of the barriers differed by over 0.25 eV (14% of their mean), and the worst by 2.5 eV, which can reverse the change on switching. So such a difference may come from the face that was found, and not from the film or electrode."], "members": [{"member": "6 cation planes", "note": "It has doubts on the k-mesh.", "r²SCAN+rVV10": 2.08, "PBEsol": 1.65, "LDA": 1.75, "RPBE": 1.72, "TASK": 2.84}, {"member": "8 cation planes", "note": "It has doubts on the k-mesh.", "r²SCAN+rVV10": 2.1, "PBEsol": 1.67, "LDA": 1.77, "RPBE": 1.74, "TASK": 2.85}, {"member": "10 cation planes", "note": "It has doubts on the k-mesh.", "r²SCAN+rVV10": 2.1, "PBEsol": 1.68, "LDA": 1.77, "RPBE": 1.73, "TASK": 2.85}, {"member": "12 cation planes", "note": "It has doubts on the k-mesh.", "r²SCAN+rVV10": 2.09, "PBEsol": 1.67, "LDA": 1.76, "RPBE": 1.73, "TASK": 2.85}], "agreement": {"margin": 0.05, "all methods": {"on_each_member's_sign": {"agree": 4, "disagree": 0}, "on_each_pair's_order": {"agree": 0, "disagree": 0, "too_close_to_tell": 6}}, "PBEsol against r²SCAN+rVV10": {"on_each_member's_sign": {"agree": 4, "disagree": 0}, "on_each_pair's_order": {"agree": 0, "disagree": 0, "too_close_to_tell": 6}, "mean_difference": -0.425, "mean_absolute_difference_as_percent_of_the_mean_size": 20.3, "mean_absolute_difference_in_changes_between_members_as_percent_of_their_mean_size": null}, "LDA against r²SCAN+rVV10": {"on_each_member's_sign": {"agree": 4, "disagree": 0}, "on_each_pair's_order": {"agree": 0, "disagree": 0, "too_close_to_tell": 6}, "mean_difference": -0.33, "mean_absolute_difference_as_percent_of_the_mean_size": 15.8, "mean_absolute_difference_in_changes_between_members_as_percent_of_their_mean_size": null}, "RPBE against r²SCAN+rVV10": {"on_each_member's_sign": {"agree": 4, "disagree": 0}, "on_each_pair's_order": {"agree": 0, "disagree": 0, "too_close_to_tell": 6}, "mean_difference": -0.363, "mean_absolute_difference_as_percent_of_the_mean_size": 17.3, "mean_absolute_difference_in_changes_between_members_as_percent_of_their_mean_size": null}, "TASK against r²SCAN+rVV10": {"on_each_member's_sign": {"agree": 4, "disagree": 0}, "on_each_pair's_order": {"agree": 0, "disagree": 0, "too_close_to_tell": 6}, "mean_difference": 0.755, "mean_absolute_difference_as_percent_of_the_mean_size": 36.1, "mean_absolute_difference_in_changes_between_members_as_percent_of_their_mean_size": null}}}, {"quantity": "the upward polarisation in the film's middle, as a share of the bulk's at the same strain, after relaxing from the upward state", "methods_and_checks": ["Each is a shorted, periodic stack at 0 K, relaxed in r²SCAN+rVV10 in VASP from one domain, with interfaces that the learned potential PET-MAD proposed. The other methods are single points on that structure. The electrodes are strained onto the film, by amounts and in cells that can differ between members. An alloy is one ordered arrangement. A stack with an electrode of pure Fe, Co or Ni has collinear spin, and any other has no spin, even if it's magnetic. The barriers' changes on switching also miss our mark. Eight are a mean of 0.7 eV (130%) from measured ones, which is worse than guessing no change. SrRuO₃'s screening length on BaTiO₃ is 2.1 and 3.4 times two measured ones. An electrode twice as thick moved two stacks' changes by 0.05 eV (14 and 10%). Faces of nearly the same energy can have very different barriers, and the search can miss a lower one. Between HfO₂, Hf₀.₅Zr₀.₅O₂ and ZrO₂ on one electrode, beyond the usual shift between those films, 30% of the barriers differed by over 0.25 eV (14% of their mean), and the worst by 2.5 eV, which can reverse the change on switching. So such a difference may come from the face that was found, and not from the film or electrode."], "members": [{"member": "6 cation planes", "note": "It has doubts on the k-mesh.", "r²SCAN+rVV10": 1.02}, {"member": "8 cation planes", "note": "It has doubts on the k-mesh.", "r²SCAN+rVV10": 1.02}, {"member": "10 cation planes", "note": "It has doubts on the k-mesh.", "r²SCAN+rVV10": 1.01}, {"member": "12 cation planes", "note": "It has doubts on the k-mesh.", "r²SCAN+rVV10": 1.01}]}, {"quantity": "the top electrode's electron barrier with the polarisation pointing away from it, less that with it pointing towards it, in eV", "methods_and_checks": ["Each is a shorted, periodic stack at 0 K, relaxed in r²SCAN+rVV10 in VASP from one domain, with interfaces that the learned potential PET-MAD proposed. The other methods are single points on that structure. The electrodes are strained onto the film, by amounts and in cells that can differ between members. An alloy is one ordered arrangement. A stack with an electrode of pure Fe, Co or Ni has collinear spin, and any other has no spin, even if it's magnetic. A barrier is the distance from the Fermi level to the film's band edge, extrapolated to its outermost cations along the straight line of the electrostatic potential at its middle's atoms, whose slope is the field. In a polar (001) fluorite that line is fitted with a tail from each face, which falls to 31% a plane, so its field is the one that the middle would have without the faces' distortions. A cubic electrode on a perovskite starts from one registry in both polarities, and otherwise each polarity has its own lowest interfaces. A change in their bonding can outweigh the imperfect screening, and reverse the sign. The barriers' changes on switching also miss our mark. Eight are a mean of 0.7 eV (130%) from measured ones, which is worse than guessing no change. SrRuO₃'s screening length on BaTiO₃ is 2.1 and 3.4 times two measured ones. An electrode twice as thick moved two stacks' changes by 0.05 eV (14 and 10%). Faces of nearly the same energy can have very different barriers, and the search can miss a lower one. Between HfO₂, Hf₀.₅Zr₀.₅O₂ and ZrO₂ on one electrode, beyond the usual shift between those films, 30% of the barriers differed by over 0.25 eV (14% of their mean), and the worst by 2.5 eV, which can reverse the change on switching. So such a difference may come from the face that was found, and not from the film or electrode."], "members": [{"member": "6 cation planes", "note": "It has doubts on the k-mesh.", "r²SCAN+rVV10": -0.88, "PBEsol": -0.84, "LDA": -0.82, "RPBE": -0.86, "TASK": -0.92}, {"member": "8 cation planes", "note": "It has doubts on the k-mesh.", "r²SCAN+rVV10": -0.86, "PBEsol": -0.81, "LDA": -0.8, "RPBE": -0.84, "TASK": -0.89}, {"member": "10 cation planes", "note": "It has doubts on the k-mesh.", "r²SCAN+rVV10": -0.88, "PBEsol": -0.82, "LDA": -0.81, "RPBE": -0.86, "TASK": -0.92}, {"member": "12 cation planes", "note": "It has doubts on the k-mesh.", "r²SCAN+rVV10": -0.87, "PBEsol": -0.81, "LDA": -0.8, "RPBE": -0.85, "TASK": -0.91}], "agreement": {"margin": 0.05, "all methods": {"on_each_member's_sign": {"agree": 4, "disagree": 0}, "on_each_pair's_order": {"agree": 0, "disagree": 0, "too_close_to_tell": 6}}, "PBEsol against r²SCAN+rVV10": {"on_each_member's_sign": {"agree": 4, "disagree": 0}, "on_each_pair's_order": {"agree": 0, "disagree": 0, "too_close_to_tell": 6}, "mean_difference": 0.0525, "mean_absolute_difference_as_percent_of_the_mean_size": 6.0, "mean_absolute_difference_in_changes_between_members_as_percent_of_their_mean_size": null}, "LDA against r²SCAN+rVV10": {"on_each_member's_sign": {"agree": 4, "disagree": 0}, "on_each_pair's_order": {"agree": 0, "disagree": 0, "too_close_to_tell": 6}, "mean_difference": 0.065, "mean_absolute_difference_as_percent_of_the_mean_size": 7.4, "mean_absolute_difference_in_changes_between_members_as_percent_of_their_mean_size": null}, "RPBE against r²SCAN+rVV10": {"on_each_member's_sign": {"agree": 4, "disagree": 0}, "on_each_pair's_order": {"agree": 0, "disagree": 0, "too_close_to_tell": 6}, "mean_difference": 0.02, "mean_absolute_difference_as_percent_of_the_mean_size": 2.3, "mean_absolute_difference_in_changes_between_members_as_percent_of_their_mean_size": null}, "TASK against r²SCAN+rVV10": {"on_each_member's_sign": {"agree": 4, "disagree": 0}, "on_each_pair's_order": {"agree": 0, "disagree": 0, "too_close_to_tell": 6}, "mean_difference": -0.0375, "mean_absolute_difference_as_percent_of_the_mean_size": 4.3, "mean_absolute_difference_in_changes_between_members_as_percent_of_their_mean_size": null}}}, {"quantity": "the top electrode's effective screening length, in Å", "methods_and_checks": ["Each is a shorted, periodic stack at 0 K, relaxed in r²SCAN+rVV10 in VASP from one domain, with interfaces that the learned potential PET-MAD proposed. The other methods are single points on that structure. The electrodes are strained onto the film, by amounts and in cells that can differ between members. An alloy is one ordered arrangement. A stack with an electrode of pure Fe, Co or Ni has collinear spin, and any other has no spin, even if it's magnetic. A barrier is the distance from the Fermi level to the film's band edge, extrapolated to its outermost cations along the straight line of the electrostatic potential at its middle's atoms, whose slope is the field. In a polar (001) fluorite that line is fitted with a tail from each face, which falls to 31% a plane, so its field is the one that the middle would have without the faces' distortions. The effective screening length is ε₀ times the barrier's change on switching, over the displacement field's. A cubic electrode on a perovskite starts from one registry in both polarities, and otherwise each polarity has its own lowest interfaces. A change in their bonding can outweigh the imperfect screening, and reverse the sign. The barriers' changes on switching also miss our mark. Eight are a mean of 0.7 eV (130%) from measured ones, which is worse than guessing no change. SrRuO₃'s screening length on BaTiO₃ is 2.1 and 3.4 times two measured ones. An electrode twice as thick moved two stacks' changes by 0.05 eV (14 and 10%). Faces of nearly the same energy can have very different barriers, and the search can miss a lower one. Between HfO₂, Hf₀.₅Zr₀.₅O₂ and ZrO₂ on one electrode, beyond the usual shift between those films, 30% of the barriers differed by over 0.25 eV (14% of their mean), and the worst by 2.5 eV, which can reverse the change on switching. So such a difference may come from the face that was found, and not from the film or electrode."], "members": [{"member": "6 cation planes", "note": "It has doubts on the k-mesh.", "r²SCAN+rVV10": -0.028}, {"member": "8 cation planes", "note": "It has doubts on the k-mesh.", "r²SCAN+rVV10": -0.027}, {"member": "10 cation planes", "note": "It has doubts on the k-mesh.", "r²SCAN+rVV10": -0.028}, {"member": "12 cation planes", "note": "It has doubts on the k-mesh.", "r²SCAN+rVV10": -0.028}]}, {"quantity": "the field along the polarisation, in MV/cm", "methods_and_checks": ["Each is a shorted, periodic stack at 0 K, relaxed in r²SCAN+rVV10 in VASP from one domain, with interfaces that the learned potential PET-MAD proposed. The other methods are single points on that structure. The electrodes are strained onto the film, by amounts and in cells that can differ between members. An alloy is one ordered arrangement. A stack with an electrode of pure Fe, Co or Ni has collinear spin, and any other has no spin, even if it's magnetic. A barrier is the distance from the Fermi level to the film's band edge, extrapolated to its outermost cations along the straight line of the electrostatic potential at its middle's atoms, whose slope is the field. In a polar (001) fluorite that line is fitted with a tail from each face, which falls to 31% a plane, so its field is the one that the middle would have without the faces' distortions. A cubic electrode on a perovskite starts from one registry in both polarities, and otherwise each polarity has its own lowest interfaces. A change in their bonding can outweigh the imperfect screening, and reverse the sign. The barriers' changes on switching also miss our mark. Eight are a mean of 0.7 eV (130%) from measured ones, which is worse than guessing no change. SrRuO₃'s screening length on BaTiO₃ is 2.1 and 3.4 times two measured ones. An electrode twice as thick moved two stacks' changes by 0.05 eV (14 and 10%). Faces of nearly the same energy can have very different barriers, and the search can miss a lower one. Between HfO₂, Hf₀.₅Zr₀.₅O₂ and ZrO₂ on one electrode, beyond the usual shift between those films, 30% of the barriers differed by over 0.25 eV (14% of their mean), and the worst by 2.5 eV, which can reverse the change on switching. So such a difference may come from the face that was found, and not from the film or electrode."], "members": [{"member": "6 cation planes", "note": "It has doubts on the k-mesh.", "r²SCAN+rVV10": 7.08, "PBEsol": 6.71, "LDA": 6.58, "RPBE": 6.9, "TASK": 7.34}, {"member": "8 cation planes", "note": "It has doubts on the k-mesh.", "r²SCAN+rVV10": 4.91, "PBEsol": 4.67, "LDA": 4.56, "RPBE": 4.79, "TASK": 5.11}, {"member": "10 cation planes", "note": "It has doubts on the k-mesh.", "r²SCAN+rVV10": 3.92, "PBEsol": 3.65, "LDA": 3.63, "RPBE": 3.84, "TASK": 4.08}, {"member": "12 cation planes", "note": "It has doubts on the k-mesh.", "r²SCAN+rVV10": 3.19, "PBEsol": 2.95, "LDA": 2.93, "RPBE": 3.09, "TASK": 3.31}], "agreement": {"margin": 0.3, "all methods": {"on_each_member's_sign": {"agree": 4, "disagree": 0}, "on_each_pair's_order": {"agree": 6, "disagree": 0}}, "PBEsol against r²SCAN+rVV10": {"on_each_member's_sign": {"agree": 4, "disagree": 0}, "on_each_pair's_order": {"agree": 6, "disagree": 0}, "mean_difference": -0.28, "mean_absolute_difference_as_percent_of_the_mean_size": 5.9, "mean_absolute_difference_in_changes_between_members_as_percent_of_their_mean_size": 3.3}, "LDA against r²SCAN+rVV10": {"on_each_member's_sign": {"agree": 4, "disagree": 0}, "on_each_pair's_order": {"agree": 6, "disagree": 0}, "mean_difference": -0.35, "mean_absolute_difference_as_percent_of_the_mean_size": 7.3, "mean_absolute_difference_in_changes_between_members_as_percent_of_their_mean_size": 6.2}, "RPBE against r²SCAN+rVV10": {"on_each_member's_sign": {"agree": 4, "disagree": 0}, "on_each_pair's_order": {"agree": 6, "disagree": 0}, "mean_difference": -0.12, "mean_absolute_difference_as_percent_of_the_mean_size": 2.5, "mean_absolute_difference_in_changes_between_members_as_percent_of_their_mean_size": 2.5}, "TASK against r²SCAN+rVV10": {"on_each_member's_sign": {"agree": 4, "disagree": 0}, "on_each_pair's_order": {"agree": 6, "disagree": 0}, "mean_difference": 0.185, "mean_absolute_difference_as_percent_of_the_mean_size": 3.9, "mean_absolute_difference_in_changes_between_members_as_percent_of_their_mean_size": 3.6}}}]}